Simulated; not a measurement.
{"formula": "Zr6ON2", "space_group": "Pnnm", "property": "phonon-limited electrical resistivity", "method": {"name": "Harmonic phonons and their coupling to the electrons by linear response in r²SCAN, without spin–orbit coupling, and then the Boltzmann equation, whose result our own script scales to the converged plasma energy", "program": "dft", "known_error": "In our tests it gave 0.35 to 1.6 times the measured resistivities of 37 compounds, and typically 0.85 times."}, "notes": ["The mesh of phonons stands for a supercell 11 Å wide. The electrons' smearing of 0.4 eV, with which the phonons were calculated, can hide a weak charge-density wave. For the sums over the Fermi surface, the phonons and their coupling were interpolated onto a much denser mesh.", "The resistivity that is given without an axis is the inverse of the conductivity's mean over directions, the mean free path is a mean too, and the plasma energy a root mean square.", "In our tests on 20 superconductors, λ in r²SCAN was typically 1.5 times the value inferred from experiment."], "caution": "Some of these results are doubtful; see the notes after them.", "values": {"resistivity_300K_microohm_cm": 140, "resistivity_by_axis_300K_microohm_cm": {"a": 120, "b": 120, "c": 240}, "resistivity_rise_300K_percent_per_K": 0.4, "resistivity_77K_microohm_cm": 16, "resistivity_of_8nm_wire_along_best_of_three_axes_300K_microohm_cm": 140, "current_weighted_mean_free_path_300K_nm": 1.8, "drude_lifetime_300K_fs": 6.8, "electronic_thermal_conductivity_by_wiedemann_franz_300K_W_per_m_K": 5.2, "plasma_energy_eV": 2.3, "plasma_energy_by_axis_eV": {"a": 2.4, "b": 2.5, "c": 1.8}, "root_mean_square_fermi_speed_1e6_m_per_s": 0.22, "states_of_both_spins_at_fermi_level_per_eV_per_atom": 0.67, "electron_phonon_coupling_lambda": 0.62, "transport_electron_phonon_coupling": 0.64, "phonon_energy_below_which_half_of_the_transport_coupling_lies_meV": 21, "phonon_energy_below_which_half_of_the_resistivity_at_77K_lies_meV": 19}, "structure": {"cell": {"a": 5.198, "b": 5.662, "c": 9.851}, "sites": [["Zr", "4g", 0.2396, 0.3345, 0], ["Zr", "8h", 0.2515, 0.8352, 0.17], ["O", "2a", 0, 0, 0], ["N", "4f", 0, 0.5, 0.1643]], "relaxed_in": "r²SCAN", "starting_structure": "a calculated one from the Alexandria database"}, "ground_state": {"method": "r²SCAN", "program": "dft", "energy_above_hull_meV_per_atom": 35, "magnetic_order": "none"}, "notes_on_the_results": {"notes": ["In μΩ cm, the resistivity is 1207 times the transport coupling, λ_tr, over the square of the plasma energy in eV, times 0.90 for how fully 300 K excites the phonons, and times 1.03 for the rest: the current favours the states that scatter least, and the bands change within kT of the Fermi level. The rise with temperature and the value at 77 K are by Ziman's formula, which at 77 K lay 10 to 80% above the full Boltzmann equation in our tests.", "The mean free path is so short that a real crystal's resistivity would begin to saturate, below the value given. The wire is a square one along b, the best of three directions at right angles, whose walls scatter every electron diffusely. Wires in other directions may differ: in our two tests on cubic metals, they gave up to 7% more in NiAl, and about twice as much in ReO₃.", "The mean free path isn't scaled to the converged plasma energy, and its convergence with the mesh for the Fermi surface wasn't checked. With an eighth of the points on the mesh for the Fermi surface, the resistivity comes out within 1%, and the wire's differs by under 1%. The density of states on the mesh for the Fermi surface is 6% below the converged one, so λ is probably about as much too low. The figure that is given for the states at the Fermi level is the converged one, and not the mesh's. There were 2 runs, in which the phonons' mesh, the k-points and the Fermi surface's mesh stood for supercells of the following widths. At 11, 34 and 91 Å, the Fermi surface wasn't well resolved, and λ was 0.62. The run at 11, 34 and 136 Å gave this result. The phonons' own mesh wasn't refined. At q = (0, 0, 0.5), q = (0, 0.5, 0), q = (0, 0.5, 0.5), q = (0.5, 0, 0.5), q = (0.5, 0.5, 0) and q = (0.5, 0.5, 0.5) in the reciprocal axes of the cell that is given, where a distortion would double the primitive cell, the phonons are merely interpolated, so an instability there could be missed."]}, "run_times": {"this_property": ["r²SCAN single point (18 atoms, 36 k-points): 19 s on 4 vCPUs (Intel Xeon Platinum 8259CL).", "r²SCAN single point (18 atoms, 320 k-points): 15 s on 16 vCPUs (AMD EPYC).", "r²SCAN relaxation (18 atoms, 144 k-points, 2 steps): 33 s on 4 vCPUs (AMD EPYC).", "r²SCAN DFPT electron–phonon coupling with its ground state, Boltzmann resistivity and Eliashberg equations, 2 runs (18 atoms, 108 k-points, 4-point q-mesh): 3.0 h (6,912-point fine k- and q-mesh) and 3.9 h (2,048-point fine k- and q-mesh) on 60 vCPUs.", "Together these used 412 vCPU-hours."]}}